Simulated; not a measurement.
{"formula": "BaSi2", "space_group": "Pnma", "property": "infrared spectrum", "method": {"name": "r²SCAN, from the harmonic vibrations at Γ and the Born charges", "program": "dft", "known_error": "In our tests of r²SCAN on 200 measured infrared and Raman lines of 41 crystals, half of the frequencies were within 1.6% and nine in ten within 7%, soft ones worst, but no intensity was compared with a measurement."}, "notes": ["By symmetry, the optical modes are 11Ag + 7B1g + 11B2g + 7B3g, seen in Raman spectra alone; 10B1u + 6B2u + 10B3u, seen in infrared spectra alone; and 7Au, seen in neither.", "Only a few kinds of bond are examined in naming a mode's motion, so it may also stretch others.", "The lines are at their harmonic, transverse frequencies. Stability away from Γ wasn't calculated. Intensities are areas, averaged over directions and for a mole of the formula as it's written. A relative one has the largest as 100, and is null where symmetry forbids the line. Brackets give the direction of the field that is absorbed. Only the main shares of the kinetic energy are given."], "caution": "Some of these results are doubtful; see the notes after them.", "structure": {"cell": {"a": 9.019, "b": 6.762, "c": 11.605}, "sites": [["Ba", "4c", 0.0142, 0.25, 0.1923], ["Ba", "4c", 0.3418, 0.25, 0.9047], ["Si", "4c", 0.1981, 0.25, 0.4667], ["Si", "4c", 0.4142, 0.25, 0.5897], ["Si", "8d", 0.1948, 0.0733, 0.6445]], "relaxed_in": "r²SCAN", "starting_structure": "a calculated one from the Materials Project"}, "values": {"infrared_active_lines": 26, "strongest_line_cm-1": 117, "its_intensity_km_per_mol": 120, "total_intensity_km_per_mol": 587, "highest_polar_longitudinal_frequency_cm-1": 506, "lines": [{"frequency_cm-1": 54, "symmetry": "B1g", "relative_intensity": null, "raman_active": true, "kinetic_energy": "Ba 84%, Si 16%"}, {"frequency_cm-1": 55, "symmetry": "B1u (∥ c)", "relative_intensity": 0, "raman_active": false, "kinetic_energy": "Ba 87%"}, {"frequency_cm-1": 55, "symmetry": "Ag", "relative_intensity": null, "raman_active": true, "kinetic_energy": "Ba 84%, Si 16%"}, {"frequency_cm-1": 61, "symmetry": "Au", "relative_intensity": null, "raman_active": false, "kinetic_energy": "Ba 83%, Si 17%"}, {"frequency_cm-1": 62, "symmetry": "B3g", "relative_intensity": null, "raman_active": true, "kinetic_energy": "Ba 86%"}, {"frequency_cm-1": 65, "symmetry": "B2g", "relative_intensity": null, "raman_active": true, "kinetic_energy": "Ba 96%"}, {"frequency_cm-1": 65, "symmetry": "Ag", "relative_intensity": null, "raman_active": true, "kinetic_energy": "Ba 85%, Si 15%"}, {"frequency_cm-1": 68, "symmetry": "Ag", "relative_intensity": null, "raman_active": true, "kinetic_energy": "Ba 97%"}, {"frequency_cm-1": 70, "symmetry": "Au", "relative_intensity": null, "raman_active": false, "kinetic_energy": "Ba 93%"}, {"frequency_cm-1": 73, "symmetry": "B3u (∥ a)", "relative_intensity": 5, "raman_active": false, "kinetic_energy": "Ba 99%"}, {"frequency_cm-1": 73, "symmetry": "B3g", "relative_intensity": null, "raman_active": true, "kinetic_energy": "Ba 94%"}, {"frequency_cm-1": 74, "symmetry": "B2g", "relative_intensity": null, "raman_active": true, "kinetic_energy": "Ba 97%"}, {"frequency_cm-1": 74, "symmetry": "B1g", "relative_intensity": null, "raman_active": true, "kinetic_energy": "Ba 86%"}, {"frequency_cm-1": 75, "symmetry": "Ag", "relative_intensity": null, "raman_active": true, "kinetic_energy": "Ba 95%"}, {"frequency_cm-1": 79, "symmetry": "B2u (∥ b)", "relative_intensity": 0, "raman_active": false, "kinetic_energy": "Ba 82%, Si 18%"}, {"frequency_cm-1": 79, "symmetry": "B3u (∥ a)", "relative_intensity": 0, "raman_active": false, "kinetic_energy": "Ba 98%"}, {"frequency_cm-1": 80, "symmetry": "B1u (∥ c)", "relative_intensity": 1, "raman_active": false, "kinetic_energy": "Ba 92%"}, {"frequency_cm-1": 82, "symmetry": "B2g", "relative_intensity": null, "raman_active": true, "kinetic_energy": "Ba 87%"}, {"frequency_cm-1": 84, "symmetry": "B3u (∥ a)", "relative_intensity": 0, "raman_active": false, "kinetic_energy": "Ba 97%"}, {"frequency_cm-1": 95, "symmetry": "B2g", "relative_intensity": null, "raman_active": true, "kinetic_energy": "Ba 95%"}, {"frequency_cm-1": 96, "symmetry": "Au", "relative_intensity": null, "raman_active": false, "kinetic_energy": "Si 97%"}, {"frequency_cm-1": 102, "symmetry": "B1u (∥ c)", "relative_intensity": 1, "raman_active": false, "kinetic_energy": "Ba 99%"}, {"frequency_cm-1": 104, "symmetry": "B2u (∥ b)", "relative_intensity": 32, "raman_active": false, "kinetic_energy": "Si 81%, Ba 19%", "motion": "turns Si₄ groups"}, {"frequency_cm-1": 111, "symmetry": "B3g", "relative_intensity": null, "raman_active": true, "kinetic_energy": "Si 95%", "motion": "turns Si₄ groups"}, {"frequency_cm-1": 115, "symmetry": "B1g", "relative_intensity": null, "raman_active": true, "kinetic_energy": "Si 98%", "motion": "turns Si₄ groups"}, {"frequency_cm-1": 115, "symmetry": "B2u (∥ b)", "relative_intensity": 28, "raman_active": false, "kinetic_energy": "Si 91%", "motion": "turns Si₄ groups"}, {"frequency_cm-1": 116, "symmetry": "B3g", "relative_intensity": null, "raman_active": true, "kinetic_energy": "Si 96%"}, {"frequency_cm-1": 117, "symmetry": "B1u (∥ c)", "relative_intensity": 44, "raman_active": false, "kinetic_energy": "Si 84%, Ba 16%", "motion": "shifts Si₄ groups"}, {"frequency_cm-1": 117, "symmetry": "B3u (∥ a)", "relative_intensity": 100, "raman_active": false, "kinetic_energy": "Si 79%, Ba 21%", "motion": "shifts Si₄ groups"}, {"frequency_cm-1": 118, "symmetry": "Au", "relative_intensity": null, "raman_active": false, "kinetic_energy": "Si 92%", "motion": "turns Si₄ groups"}, {"frequency_cm-1": 121, "symmetry": "Ag", "relative_intensity": null, "raman_active": true, "kinetic_energy": "Si 90%", "motion": "shifts Si₄ groups"}, {"frequency_cm-1": 123, "symmetry": "B1g", "relative_intensity": null, "raman_active": true, "kinetic_energy": "Si 84%, Ba 16%"}, {"frequency_cm-1": 127, "symmetry": "B2g", "relative_intensity": null, "raman_active": true, "kinetic_energy": "Si 93%", "motion": "shifts Si₄ groups"}, {"frequency_cm-1": 134, "symmetry": "B3g", "relative_intensity": null, "raman_active": true, "kinetic_energy": "Si 91%", "motion": "turns Si₄ groups"}, {"frequency_cm-1": 136, "symmetry": "Ag", "relative_intensity": null, "raman_active": true, "kinetic_energy": "Si 87%"}, {"frequency_cm-1": 138, "symmetry": "B1u (∥ c)", "relative_intensity": 87, "raman_active": false, "kinetic_energy": "Si 72%, Ba 28%", "motion": "shifts Si₄ groups"}, {"frequency_cm-1": 140, "symmetry": "B2u (∥ b)", "relative_intensity": 98, "raman_active": false, "kinetic_energy": "Si 82%, Ba 18%"}, {"frequency_cm-1": 140, "symmetry": "B2g", "relative_intensity": null, "raman_active": true, "kinetic_energy": "Si 93%", "motion": "shifts Si₄ groups"}, {"frequency_cm-1": 140, "symmetry": "B1g", "relative_intensity": null, "raman_active": true, "kinetic_energy": "Si 89%"}, {"frequency_cm-1": 141, "symmetry": "B1u (∥ c)", "relative_intensity": 22, "raman_active": false, "kinetic_energy": "Si 93%", "motion": "turns Si₄ groups"}, {"frequency_cm-1": 144, "symmetry": "B3u (∥ a)", "relative_intensity": 13, "raman_active": false, "kinetic_energy": "Si 97%", "motion": "turns Si₄ groups"}, {"frequency_cm-1": 147, "symmetry": "Au", "relative_intensity": null, "raman_active": false, "kinetic_energy": "Si 88%", "motion": "turns Si₄ groups"}, {"frequency_cm-1": 147, "symmetry": "B3u (∥ a)", "relative_intensity": 38, "raman_active": false, "kinetic_energy": "Si 89%", "motion": "shifts Si₄ groups"}, {"frequency_cm-1": 147, "symmetry": "Ag", "relative_intensity": null, "raman_active": true, "kinetic_energy": "Si 85%"}, {"frequency_cm-1": 148, "symmetry": "B2g", "relative_intensity": null, "raman_active": true, "kinetic_energy": "Si 89%"}, {"frequency_cm-1": 291, "symmetry": "Ag", "relative_intensity": null, "raman_active": true, "kinetic_energy": "Si 99%", "motion": "stretches Si–Si antisymmetrically"}, {"frequency_cm-1": 292, "symmetry": "B3u (∥ a)", "relative_intensity": 3, "raman_active": false, "kinetic_energy": "Si 100%", "motion": "stretches Si–Si antisymmetrically"}, {"frequency_cm-1": 294, "symmetry": "B1u (∥ c)", "relative_intensity": 0, "raman_active": false, "kinetic_energy": "Si 100%", "motion": "stretches Si–Si antisymmetrically"}, {"frequency_cm-1": 296, "symmetry": "B2g", "relative_intensity": null, "raman_active": true, "kinetic_energy": "Si 100%", "motion": "stretches Si–Si antisymmetrically"}, {"frequency_cm-1": 304, "symmetry": "Au", "relative_intensity": null, "raman_active": false, "kinetic_energy": "Si 100%", "motion": "stretches Si–Si antisymmetrically"}, {"frequency_cm-1": 305, "symmetry": "B2u (∥ b)", "relative_intensity": 0, "raman_active": false, "kinetic_energy": "Si 100%", "motion": "stretches Si–Si antisymmetrically"}, {"frequency_cm-1": 306, "symmetry": "B3g", "relative_intensity": null, "raman_active": true, "kinetic_energy": "Si 99%", "motion": "stretches Si–Si antisymmetrically"}, {"frequency_cm-1": 307, "symmetry": "B1g", "relative_intensity": null, "raman_active": true, "kinetic_energy": "Si 100%", "motion": "stretches Si–Si antisymmetrically"}, {"frequency_cm-1": 369, "symmetry": "B1u (∥ c)", "relative_intensity": 9, "raman_active": false, "kinetic_energy": "Si 100%", "motion": "stretches Si–Si"}, {"frequency_cm-1": 371, "symmetry": "B2g", "relative_intensity": null, "raman_active": true, "kinetic_energy": "Si 100%", "motion": "stretches Si–Si"}, {"frequency_cm-1": 372, "symmetry": "B3u (∥ a)", "relative_intensity": 0, "raman_active": false, "kinetic_energy": "Si 100%", "motion": "stretches Si–Si"}, {"frequency_cm-1": 373, "symmetry": "Ag", "relative_intensity": null, "raman_active": true, "kinetic_energy": "Si 100%", "motion": "stretches Si–Si"}, {"frequency_cm-1": 377, "symmetry": "B2u (∥ b)", "relative_intensity": 2, "raman_active": false, "kinetic_energy": "Si 100%", "motion": "stretches Si–Si"}, {"frequency_cm-1": 379, "symmetry": "Au", "relative_intensity": null, "raman_active": false, "kinetic_energy": "Si 100%", "motion": "stretches Si–Si"}, {"frequency_cm-1": 379, "symmetry": "B3g", "relative_intensity": null, "raman_active": true, "kinetic_energy": "Si 100%", "motion": "stretches Si–Si"}, {"frequency_cm-1": 380, "symmetry": "B1g", "relative_intensity": null, "raman_active": true, "kinetic_energy": "Si 100%", "motion": "stretches Si–Si"}, {"frequency_cm-1": 392, "symmetry": "B1u (∥ c)", "relative_intensity": 0, "raman_active": false, "kinetic_energy": "Si 100%", "motion": "stretches Si–Si"}, {"frequency_cm-1": 394, "symmetry": "Ag", "relative_intensity": null, "raman_active": true, "kinetic_energy": "Si 100%", "motion": "stretches Si–Si"}, {"frequency_cm-1": 394, "symmetry": "B3u (∥ a)", "relative_intensity": 0, "raman_active": false, "kinetic_energy": "Si 100%", "motion": "stretches Si–Si"}, {"frequency_cm-1": 394, "symmetry": "B2g", "relative_intensity": null, "raman_active": true, "kinetic_energy": "Si 100%", "motion": "stretches Si–Si"}, {"frequency_cm-1": 505, "symmetry": "Ag", "relative_intensity": null, "raman_active": true, "kinetic_energy": "Si 100%", "motion": "stretches Si–Si symmetrically"}, {"frequency_cm-1": 506, "symmetry": "B3u (∥ a)", "relative_intensity": 1, "raman_active": false, "kinetic_energy": "Si 100%", "motion": "stretches Si–Si symmetrically"}, {"frequency_cm-1": 506, "symmetry": "B1u (∥ c)", "relative_intensity": 1, "raman_active": false, "kinetic_energy": "Si 100%", "motion": "stretches Si–Si symmetrically"}, {"frequency_cm-1": 507, "symmetry": "B2g", "relative_intensity": null, "raman_active": true, "kinetic_energy": "Si 100%", "motion": "stretches Si–Si symmetrically"}]}, "ground_state": {"method": "r²SCAN", "program": "dft", "energy_above_hull_meV_per_atom": 0, "magnetic_order": "none"}, "notes_on_the_results": {"notes": ["The second strongest line, at 140 cm⁻¹, is 98% as strong as the strongest, so a small error could make them change places.", "The Born charges, as means over directions and each element's atoms, are 2.77 for Ba and −1.38 for Si. A line's dipole needn't follow from the mean Born charges, since their principal values run from −2.05 to −0.80 for Si.", "The remaining notes are on the crystal's structure and ground state.", "At its size, the gap in r²SCAN is typically 20 to 40% too narrow, by our tests, and can be under half the real one."]}, "run_times": {"this_property": ["r²SCAN DFPT Γ-point phonons, permittivity and Born charges with their ground state (24 atoms, 36 k-points, further k-points of its own for the field's response): 2.1 min on 16 vCPUs (AMD EPYC)."]}}